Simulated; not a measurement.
{"formula": "KSbSe2", "space_group": "P2/c", "property": "relaxed structure and ground state", "method": {"name": "AM05", "program": "VASP 6.6.1", "in_general": "The crystal is relaxed with density functional theory in VASP, a plane-wave PAW code, using AM05, a GGA functional, with spin. DFT starts from a learned potential's guess (PET-MAD or PET-OMat) where that lies near the starting structure, and from the starting structure too where the guess goes far. A few collinear magnetic orders are tried wherever a moment survives, and the relaxation keeps the starting symmetry unless such an order lowers it. All this is at 0 K, for perfectly ordered crystals, without zero-point energy, spin–orbit coupling, a Hubbard U or long-range dispersion forces. VASP gives the energies, forces and stresses, and our own optimiser moves the atoms and the cell, with the stress corrected for the finite cutoff."}, "values": {"volume_Å3_per_atom": 33.52, "density_g_per_cm3": 3.95, "formation_energy_eV_per_atom": -0.68, "band_gap_eV": 1.15, "least_direct_gap_eV": 1.28, "magnetic_order": "none"}, "structure": {"cell": {"a": 6.608, "b": 6.571, "c": 13.331, "beta": 112.12}, "sites": [["K", "4g", 0.1398, 0.2382, 0.1201], ["Sb", "4g", 0.4184, 0.2985, 0.8789], ["Se", "4g", 0.2142, 0.2726, 0.646], ["Se", "4g", 0.367, 0.3135, 0.3861]], "relaxed_in": "AM05", "starting_structure": "a measured one from the Crystallography Open Database", "before_relaxation": {"space_group": "P-1", "cell": {"a": 6.445, "b": 6.45, "c": 12.481, "alpha": 99.25, "beta": 99.44, "gamma": 103.16}, "sites": [["K", "2i", 0.0637, 0.3241, 0.1536], ["K", "2i", 0.4159, 0.7264, 0.5868], ["Sb", "2i", 0.0792, 0.1955, 0.6512], ["Sb", "2i", 0.4912, 0.7759, 0.086], ["Se", "2i", 0.0631, 0.2142, 0.4057], ["Se", "2i", 0.1036, 0.2157, 0.8792], ["Se", "2i", 0.4758, 0.8173, 0.8646], ["Se", "2i", 0.4909, 0.2526, 0.6762]]}}, "measured": ["The calculation began from the structure of COD 7221206 (Zeitschrift für Naturforschung B 32, 1346, 1977)."], "notes_on_the_results": {"notes": ["Relaxed KSbSe₂: space group P2/c, 16 atoms in the primitive cell, 33.52 Å³ per atom, 3.95 g/cm³", "The crystal began in space group P-1 with 16 atoms in the primitive cell, and ended within 0.03 Å of this higher symmetry.", "Neighbours: K has 6 Se at 3.25 to 3.44 Å [KSe₆ octahedron, angles 71 to 105°]. Sb has 4 Se (2 at 2.58, 1 at 2.89 and 1 at 2.91 Å) [SbSe₄, with angles of 86 to 178°]. Se1 has 2 Sb at 2.58 and 2.89 Å (93° apart) and 3 K (1 at 3.25, 1 at 3.39 and 1 at 3.44 Å). Se2 has 2 Sb at 2.58 and 2.91 Å (93° apart) and 3 K (2 at 3.33 and 1 at 3.36 Å). The shortest Sb–Sb distance is 3.97 Å.", "DFT ends in this structure from a learned potential's guess, which lay near the starting structure.", "Formation energy: −0.680 eV per atom, from bcc K (space group Im-3m), rhombohedral Sb (space group R-3m) and trigonal Se (space group P3_121).", "Magnetism: no moments survive from a start with parallel spins.", "Band gap (AM05): 1.15 eV, indirect, from the zone-boundary point k = (0, 0.5, 0) to the zone-boundary point k = (0.5, 0.5, 0). The least direct gap is 1.28 eV, at the zone-boundary point k = (0.5, 0.5, 0). Here k is in the reciprocal axes of the conventional cell."]}, "run_times": {"this_calculation": ["VASP, AM05 single point (16 atoms, 12 k-points, spin-polarised, light settings): 3.5 min on 32 vCPUs (AMD EPYC).", "The learned potential PET-OMat, finite-difference Hessian to precondition DFT's relaxation, 3 runs (16 atoms): 8 to 13 s each on 4 vCPUs (AMD EPYC), summing to 33 s.", "VASP, AM05 relaxation, 3 runs (16 atoms): from 3.2 min (12 k-points, 5 steps) to 8.4 min (12 k-points, 14 steps) on 32 vCPUs (Intel Xeon), summing to 15 min.", "VASP, AM05 single point with band energies (16 atoms, 18 k-points, bands at 148 k-points): 9.9 min on 32 vCPUs (AMD EPYC).", "Together these used 15 vCPU-hours."]}}